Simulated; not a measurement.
{"formula": "ZrNI", "space_group": "Pmmn", "property": "Seebeck coefficient against doping and temperature", "of": {"carriers": "holes"}, "method": {"name": "Boltzmann equation at a constant relaxation time, on HSE06's bands with spin–orbit coupling, as our own script fitted them to its levels and r²SCAN's", "program": "The DFT code and BoltzTraP2 26.3.1", "known_error": "In our only tests with gaps over 1 eV in r²SCAN, on three oxides and TiCoSb, whose gaps reach 2.2 eV, it fell short of all 14 measured coefficients, typically by a third. Our checks add no k-points between the lines that a note describes, so a value can occasionally be off by several times what they show, above all where many bands cross near an edge, as in a supercell."}, "notes": ["Each mass is that of one parabolic band with as many holes and the same conductivity or Seebeck coefficient.", "The values without an axis are for grains of all orientations side by side.", "While one sign of carrier conducts, the coefficient depends on how the relaxation time changes with energy, and not on its length. The second set of values has scattering in proportion to the density of states, which in doped crystals missed measurements by more, nearly always falling short, and sometimes had the wrong sign.", "Doping only moves the Fermi level in the static crystal's bands, which is crude at 10²¹ per cm³. Phonon drag and polarons are left out, and whether the crystal can be so doped or so heated isn't calculated.", "The remaining notes are on the crystal's structure and ground state.", "The gap in r²SCAN+rVV10 is typically 20 to 30% too narrow, by our tests.", "With spin–orbit coupling a gap in r²SCAN+rVV10 is usually too narrow, so it needn't be nearer the real one than the gap without."], "values": {"net_doping_per_cm3": [1e+18, 1e+19, 1e+20, 1e+21], "seebeck_coefficient_microvolt_per_K": {"300 K": [427, 235, 91, 66], "600 K": [548, 353, 188, 115], "900 K": [651, 455, 275, 153]}, "seebeck_coefficient_with_scattering_by_density_of_states_microvolt_per_K": {"300 K": [371, 182, 41, -14], "600 K": [461, 266, 91, 0], "900 K": [528, 331, 146, 29]}, "seebeck_coefficient_by_axis_microvolt_per_K": {"a": {"300 K": [430, 239, 96, 62], "600 K": [555, 360, 194, 106], "900 K": [653, 456, 274, 142]}, "b": {"300 K": [411, 218, 66, 138], "600 K": [523, 329, 174, 194], "900 K": [674, 480, 315, 223]}, "c": {"300 K": [427, 236, 89, 27], "600 K": [533, 337, 163, 65], "900 K": [608, 411, 226, 95]}}, "conductivity_over_relaxation_time_1e18_per_ohm_m_s": {"300 K": [0.061, 0.6, 5.4, 39], "600 K": [0.054, 0.54, 5.0, 37], "900 K": [0.046, 0.46, 4.4, 35]}, "conductivity_over_relaxation_time_by_axis_1e18_per_ohm_m_s": {"a": {"300 K": [0.13, 1.3, 12, 98], "600 K": [0.12, 1.2, 11, 89], "900 K": [0.1, 1.0, 10, 81]}, "b": {"300 K": [0.031, 0.3, 2.2, 11], "600 K": [0.023, 0.22, 1.8, 15], "900 K": [0.019, 0.19, 1.8, 18]}, "c": {"300 K": [0.023, 0.22, 2.0, 8.6], "600 K": [0.019, 0.19, 1.7, 8.2], "900 K": [0.014, 0.14, 1.3, 7.2]}}, "undoped_seebeck_coefficient_microvolt_per_K": {"900 K": -106}, "undoped_seebeck_coefficient_with_scattering_by_density_of_states_microvolt_per_K": {"900 K": -328}, "undoped_seebeck_coefficient_by_axis_microvolt_per_K": {"a": {"900 K": 210}, "b": {"900 K": -828}, "c": {"900 K": 1334}}, "undoped_conductivity_over_relaxation_time_1e18_per_ohm_m_s": {"900 K": 2.3e-05}, "undoped_conductivity_over_relaxation_time_by_axis_1e18_per_ohm_m_s": {"a": {"900 K": 4.1e-05}, "b": {"900 K": 2.4e-05}, "c": {"900 K": 3.1e-06}}, "undoped_carriers_of_each_sign_per_cm3": {"900 K": 220000000000000.0}, "fermi_level_below_the_valence_band_top_eV": {"300 K": [-0.06, 0.0, 0.12, 0.33], "600 K": [-0.19, -0.07, 0.08, 0.3], "900 K": [-0.35, -0.17, 0.02, 0.27]}, "conductivity_mass_in_electron_masses": {"300 K": [0.46, 0.47, 0.52, 0.72], "600 K": [0.52, 0.53, 0.57, 0.75], "900 K": [0.61, 0.62, 0.65, 0.8]}, "seebeck_mass_in_electron_masses": {"300 K": [0.59, 0.6, 0.7, 2.3], "600 K": [0.76, 0.78, 0.93, 2.1], "900 K": [1.1, 1.1, 1.3, 2.1]}, "highest_power_factor_over_relaxation_time_1e10_W_per_m_K2_s": {"300 K": 17, "600 K": 50, "900 K": 82}, "doping_at_that_power_factor_per_cm3": {"300 K": 1e+21, "600 K": 1e+21, "900 K": 1e+21}, "seebeck_coefficient_at_that_power_factor_microvolt_per_K": {"300 K": 66, "600 K": 115, "900 K": 153}, "with_a_coefficient_of_at_least_100_microvolt_per_K": {"highest_power_factor_over_relaxation_time_1e10_W_per_m_K2_s": {"300 K": 4.5}, "doping_at_that_power_factor_per_cm3": {"300 K": 8e+19}, "seebeck_coefficient_at_that_power_factor_microvolt_per_K": {"300 K": 101}}, "gap_of_these_bands_eV": 2.02}, "structure": {"origin_choice": 2, "cell": {"a": 3.746, "b": 4.1, "c": 9.475}, "sites": [["Zr", "2a", 0.25, 0.25, 0.0902], ["N", "2b", 0.25, 0.75, 0.0246], ["I", "2b", 0.25, 0.75, 0.6668]], "relaxed_in": "r²SCAN+rVV10", "starting_structure": "a calculated one from the Materials Project"}, "ground_state": {"method": "r²SCAN+rVV10", "program": "dft", "energy_above_hull_meV_per_atom": 0, "magnetic_order": "none"}, "notes_on_the_results": {"notes": ["The bands are r²SCAN's, corrected by a fit to HSE06's own levels at 63 k-points. Near the edges the fit misses a point that is left out of it by about 2 meV, on average.", "The bands have a gap of 2.02 eV, against a gap of 1.51 eV in r²SCAN with spin–orbit coupling.", "Within 0.3 eV of their top, the valence bands have maxima at Γ (one valley).", "The sums count the calculated bands' states within 1.2 eV of the band edges, with BoltzTraP2's limit on the Fermi function's argument (fd._FD_XMAX) set to 60. For the second set, our script finds the mean squared velocity at each energy in bins of 0.005 meV, on up to eight randomly shifted k-meshes.", "BoltzTraP2 interpolated the bands from 523 k-points that symmetry leaves distinct, and misses further points near the edges by about 1 meV. The crystal's lattice planes lie up to 9.5 Å apart, so each k-point near a band edge was put on a line of 12 across the zone, at right angles to those planes. As a check, the sums were repeated with lines of half as many, and with a Fourier series that is smoother from one line to the next, each time with other random shifts. That changes the given tables of Seebeck coefficients and conductivities by 3% or less, with a coefficient's size taken as at least 86 μV/K and at most 500.", "The undoped values hang on the gap, and the coefficient above all on the assumption that electrons and holes have the same relaxation time. At 900 K they hold only for a perfect crystal, since a real one's defects can outnumber so few carriers. At 300 and 600 K so few carriers cross the gap that they aren't given.", "The highest power factor is sought among the dopings of 10¹⁷ to 10²¹ per cm³ that give the coefficient the carriers' own sign, and leave the Fermi level within 0.5 eV of the gap. At 300, 600 and 900 K it is still rising at one of those limits. At 300 K its coefficient is under 100 μV/K in size, so the carriers' own conduction of heat would leave a poor thermoelectric."]}, "run_times": {"this_property": ["r²SCAN single point, 2 runs (6 atoms): 5 s (60 k-points) and 8 s (252 k-points) on 4 vCPUs (AMD EPYC).", "r²SCAN single point with band energies, 2 runs (6 atoms, 60 k-points): 6 s (bands at 4 k-points) and 8 s (bands at 102 k-points) on 4 vCPUs (AMD EPYC).", "r²SCAN+SOC single point with band energies, 3 runs (6 atoms, 60 k-points): from 10 s (bands at 56 k-points) to 21 s (bands at 111 k-points) on 16 vCPUs (Intel Xeon), summing to 44 s.", "r²SCAN+SOC single point with band energies, 2 runs (6 atoms, 60 k-points): 13 s (bands at 16 k-points) and 17 s (bands at 15 k-points) on 4 vCPUs (Intel Xeon).", "Gaussian-process model of a hybrid's correction to the bands, 3 runs: 1 to 2 s each on 4 vCPUs (AMD EPYC), summing to 5 s.", "HSE06+SOC single point with band energies, 2 runs (6 atoms, 36 k-points, light settings): 75 s (bands at 20 k-points) and 91 s (bands at 27 k-points) on 16 vCPUs (Intel Xeon).", "r²SCAN+SOC single point with band energies, 2 runs (6 atoms, 60 k-points, bands at 124 k-points): 19 s each on 16 vCPUs (Intel Xeon).", "BoltzTraP2, band interpolation and Boltzmann transport, 3 runs (6 atoms, 6 bands): from 11 s (374 irreducible k-points) to 13 s (523 irreducible k-points) on 4 vCPUs (AMD EPYC), summing to 36 s.", "BoltzTraP2, band interpolation and search for valleys (6 atoms, 6 bands, 281 irreducible k-points): 4 s on 4 vCPUs (AMD EPYC).", "Together these used 73 vCPU-minutes."]}}